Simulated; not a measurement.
{"formula": "Ba5Sb2O2", "space_group": "P4/mmm", "property": "Seebeck coefficient against doping and temperature", "of": {"carriers": "electrons"}, "method": {"name": "Boltzmann equation at a constant relaxation time, on r²SCAN's bands with spin–orbit coupling and without rVV10", "program": "The DFT code and BoltzTraP2 26.3.1", "known_error": "In our tests on 18 doped crystals with gaps under 1 eV in r²SCAN, it missed 76 measured coefficients by 24 μV/K in the median, and nine in ten by under 100. Our checks add no k-points between the lines that a note describes, so a value can occasionally be off by several times what they show, above all where many bands cross near an edge, as in a supercell."}, "notes": ["The undoped values hang on the gap, and the coefficient above all on the assumption that electrons and holes have the same relaxation time. At 300 K they hold only for a perfect crystal, since a real one's defects can outnumber so few carriers.", "Each mass is that of one parabolic band with as many electrons and the same conductivity or Seebeck coefficient. Those are of the electrons alone, and count the undoped crystal's own among them.", "The values without an axis are for grains of all orientations side by side.", "While one sign of carrier conducts, the coefficient depends on how the relaxation time changes with energy, and not on its length. The second set of values has scattering in proportion to the density of states, which in doped crystals missed measurements by more, nearly always falling short, and sometimes had the wrong sign.", "The highest power factor is sought among the dopings of 10¹⁷ to 10²¹ per cm³ that give the coefficient the carriers' own sign, and leave the Fermi level within 0.5 eV of the gap.", "Doping only moves the Fermi level in the static crystal's bands, which is crude at 10²¹ per cm³. Phonon drag and polarons are left out, and whether the crystal can be so doped or so heated isn't calculated.", "The remaining notes are on the crystal's structure and ground state.", "Without spin–orbit coupling, a narrow gap in r²SCAN+rVV10 of a compound of Sb, Te, Hg or Tl can be too wide as well as too narrow.", "With spin–orbit coupling a gap in r²SCAN+rVV10 is usually too narrow, so it needn't be nearer the real one than the gap without."], "caution": "Some of these results are doubtful; see the notes after them.", "structure": {"cell": {"a": 5.334, "c": 10.475}, "sites": [["Ba", "1a", 0, 0, 0], ["Ba", "4i", 0, 0.5, 0.2817], ["Sb", "1c", 0.5, 0.5, 0], ["Sb", "1d", 0.5, 0.5, 0.5], ["O", "2g", 0, 0, 0.2432]], "relaxed_in": "r²SCAN+rVV10", "starting_structure": "a calculated one from the Alexandria database"}, "values": {"net_doping_per_cm3": [1e+18, 1e+19, 1e+20, 1e+21], "seebeck_coefficient_microvolt_per_K": {"300 K": [-339, -161, -52, null], "600 K": [-409, -251, -100, null], "900 K": [-129, -288, -142, null]}, "seebeck_coefficient_with_scattering_by_density_of_states_microvolt_per_K": {"300 K": [-279, -106, -20, null], "600 K": [-344, -184, -46, null], "900 K": [-135, -220, -76, null]}, "seebeck_coefficient_by_axis_microvolt_per_K": {"a": {"300 K": [-337, -159, -56, null], "600 K": [-384, -253, -108, null], "900 K": [3, -280, -156, null]}, "c": {"300 K": [-341, -162, -50, null], "600 K": [-428, -249, -95, null], "900 K": [-287, -294, -131, null]}}, "conductivity_over_relaxation_time_1e18_per_ohm_m_s": {"300 K": [0.095, 0.89, 6.7, null], "600 K": [0.085, 0.78, 6.3, null], "900 K": [0.23, 0.72, 5.9, null]}, "conductivity_over_relaxation_time_by_axis_1e18_per_ohm_m_s": {"a": {"300 K": [0.06, 0.55, 4.2, null], "600 K": [0.054, 0.49, 4.1, null], "900 K": [0.19, 0.47, 3.9, null]}, "c": {"300 K": [0.16, 1.6, 12, null], "600 K": [0.15, 1.4, 11, null], "900 K": [0.32, 1.2, 9.8, null]}}, "undoped_seebeck_coefficient_microvolt_per_K": {"300 K": 12, "600 K": -10, "900 K": -23}, "undoped_seebeck_coefficient_with_scattering_by_density_of_states_microvolt_per_K": {"300 K": 58, "600 K": -20, "900 K": -59}, "undoped_seebeck_coefficient_by_axis_microvolt_per_K": {"a": {"300 K": 331, "600 K": 180, "900 K": 116}, "c": {"300 K": -539, "600 K": -304, "900 K": -226}}, "undoped_conductivity_over_relaxation_time_1e18_per_ohm_m_s": {"300 K": 0.00012, "600 K": 0.027, "900 K": 0.22}, "undoped_conductivity_over_relaxation_time_by_axis_1e18_per_ohm_m_s": {"a": {"300 K": 0.00011, "600 K": 0.024, "900 K": 0.19}, "c": {"300 K": 0.00013, "600 K": 0.031, "900 K": 0.27}}, "undoped_carriers_of_each_sign_per_cm3": {"300 K": 600000000000000.0, "600 K": 1.7e+17, "900 K": 1.7e+18}, "fermi_level_above_the_conduction_band_bottom_eV": {"300 K": [-0.03, 0.04, 0.2, null], "600 K": [-0.13, -0.01, 0.19, null], "900 K": [-0.2, -0.07, 0.16, null]}, "conductivity_mass_in_electron_masses": {"300 K": [0.3, 0.32, 0.42, null], "600 K": [0.35, 0.36, 0.45, null], "900 K": [0.4, 0.41, 0.48, null]}, "seebeck_mass_in_electron_masses": {"300 K": [0.3, 0.31, 0.38, null], "600 K": [0.33, 0.34, 0.39, null], "900 K": [0.37, 0.37, 0.41, null]}, "highest_power_factor_over_relaxation_time_1e10_W_per_m_K2_s": {"300 K": 2.4, "600 K": 6.6, "900 K": 12}, "doping_at_that_power_factor_per_cm3": {"300 K": 2e+19, "600 K": 5e+19, "900 K": 1e+20}, "seebeck_coefficient_at_that_power_factor_microvolt_per_K": {"300 K": -132, "600 K": -133, "900 K": -133}, "gap_of_these_bands_eV": 0.45}, "ground_state": {"method": "r²SCAN+rVV10", "program": "dft", "energy_above_hull_meV_per_atom": 42, "magnetic_order": "none"}, "notes_on_the_results": {"notes": ["The undoped crystal's own electrons and holes change the coefficient by 10 μV/K or more up to 10¹⁸ per cm³ at 600 K and up to 10¹⁹ at 900 K, and the second set's often at heavier doping and lower temperature too. Those values hang on the gap, and on giving electrons and holes the same relaxation time. r²SCAN usually makes a gap too narrow. HSE06 gives these bands a gap of 0.68 eV.", "The bands have a gap of 0.45 eV, against a gap of 0.62 eV without spin–orbit coupling.", "Within 0.3 eV of their bottom, the conduction bands have minima at Γ (one valley).", "The sums count the calculated bands' states within 1.2 eV of the band edges, with BoltzTraP2's limit on the Fermi function's argument (fd._FD_XMAX) set to 60. For the second set, our script finds the mean squared velocity at each energy in bins of 0.005 meV, on up to eight randomly shifted k-meshes.", "BoltzTraP2 interpolated the bands from 305 k-points that symmetry leaves distinct, and misses further points near the edges by about 1 meV. The crystal's lattice planes lie up to 10.5 Å apart, so each k-point near a band edge was put on a line of 16 across the zone, at right angles to those planes. As a check, the sums were repeated with lines of half as many, and with a Fourier series that is smoother from one line to the next, each time with other random shifts. That changes the given tables of Seebeck coefficients and conductivities by 4% or less, with a coefficient's size taken as at least 86 μV/K and at most 500.", "A null Seebeck coefficient at one doping is where the Fermi level would lie over 0.5 eV beyond the gap, which wasn't calculated."]}, "run_times": {"this_property": ["r²SCAN single point, 2 runs (9 atoms): 7 s (36 k-points) and 13 s (128 k-points) on 4 vCPUs (AMD EPYC).", "r²SCAN single point with band energies, 2 runs (9 atoms, 72 k-points): 10 s (bands at 3 k-points) and 21 s (bands at 63 k-points) on 4 vCPUs (AMD EPYC).", "r²SCAN+SOC single point with band energies, 3 runs (9 atoms, 64 k-points): from 13 s (bands at 21 k-points) to 30 s (bands at 31 k-points) on 16 vCPUs (Intel Xeon), summing to 62 s.", "r²SCAN+SOC single point with band energies (9 atoms, 64 k-points, bands at 3 k-points): 20 s on 4 vCPUs (Intel Xeon).", "r²SCAN+SOC single point with band energies, 2 runs (9 atoms, 64 k-points, bands at 126 k-points): 1.9 to 6.1 min each on 4 vCPUs (Intel Xeon).", "BoltzTraP2, band interpolation and Boltzmann transport, 3 runs (9 atoms, 9 bands): from 9 s (172 irreducible k-points) to 15 s (305 irreducible k-points) on 4 vCPUs (AMD EPYC), summing to 33 s.", "BoltzTraP2, band interpolation and search for valleys (9 atoms, 9 bands, 59 irreducible k-points): 3 s on 4 vCPUs (Intel Xeon).", "Together these used 56 vCPU-minutes."]}}